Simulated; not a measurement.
{"formula": "Cs2ZnGe3Te8", "space_group": "P2_12_12_1", "property": "relaxed structure and ground state", "method": {"name": "B3LYP", "program": "dft", "in_general": "The crystal is relaxed with density functional theory in a plane-wave PAW code, using B3LYP, a hybrid functional that was fitted to molecules, with a fifth of exact exchange, with spin. DFT starts from a learned potential's guess (PET-MAD or PET-OMat) where that lies near the starting structure, and from the starting structure too where the guess goes far. A few collinear magnetic orders are tried wherever a moment survives, and the relaxation keeps the starting symmetry unless such an order lowers it. All this is at 0 K, for perfectly ordered crystals, without zero-point energy, spin–orbit coupling, a Hubbard U or long-range dispersion forces. Here r²SCAN relaxes each crystal first and searches its magnetic orders. B3LYP then relaxes it again on a coarser k-mesh, and its energy is corrected to the usual mesh by the change that r²SCAN shows between the two. In HSE06, where we tested it, that leaves an error of about 2 meV per atom in an insulator, and up to 20 in a metal. Where both functionals give a crystal no moments and a gap of over 0.15 eV, and r²SCAN shows that the coarser mesh displaces its structure, that is corrected in the same way.", "caveats": ["Spin–orbit coupling, which is left out, may narrow this gap. In our tests on 257 tellurides, pooled over methods from PBE and r²SCAN to hybrids and G₀W₀, it took 0.2 eV off the gap in the median, and up to 0.6."]}, "structure": {"cell": {"a": 8.369, "b": 15.443, "c": 19.527}, "sites": [["Cs", "4a", 0.2622, 0.1267, 0.4375], ["Cs", "4a", 0.2887, 0.7937, 0.3373], ["Zn", "4a", 0.0149, -0.0046, 0.1369], ["Ge", "4a", 0.0111, 0.5205, 0.8542], ["Ge", "4a", 0.248, 0.552, 0.5279], ["Ge", "4a", 0.2183, 0.546, 0.1876], ["Te", "4a", -0.0044, 0.9016, 0.5471], ["Te", "4a", 0.0014, 0.9252, 0.7595], ["Te", "4a", 0.0143, 0.1075, 0.2434], ["Te", "4a", 0.029, 0.091, 0.0193], ["Te", "4a", 0.2679, 0.3862, 0.5628], ["Te", "4a", 0.235, 0.3839, 0.3598], ["Te", "4a", 0.2383, 0.12, 0.642], ["Te", "4a", 0.2026, 0.3814, 0.1506]], "relaxed_in": "B3LYP", "starting_structure": "a measured one from the Crystallography Open Database", "before_relaxation": {"space_group": "P2_12_12_1", "cell": {"a": 8.134, "b": 13.114, "c": 18.826}, "sites": [["Cs", "4a", 0.2474, 0.1158, 0.4498], ["Cs", "4a", 0.2467, 0.8198, 0.3487], ["Zn", "4a", 0.0118, 0.0002, 0.1543], ["Ge", "4a", 0.004, 0.5141, 0.847], ["Ge", "4a", 0.2366, 0.57, 0.517], ["Ge", "4a", 0.2428, 0.5558, 0.1761], ["Te", "4a", 0.0087, 0.8841, 0.5472], ["Te", "4a", 0.0134, 0.8905, 0.7621], ["Te", "4a", 0.0201, 0.1203, 0.268], ["Te", "4a", 0.0296, 0.1245, 0.0426], ["Te", "4a", 0.2394, 0.3754, 0.5457], ["Te", "4a", 0.2402, 0.3736, 0.3427], ["Te", "4a", 0.2434, 0.1342, 0.6518], ["Te", "4a", 0.2457, 0.3614, 0.1473]]}}, "values": {"volume_Å3_per_atom": 45.07, "density_g_per_cm3": 4.13, "formation_energy_eV_per_atom": -0.529, "band_gap_eV": 1.78, "least_direct_gap_eV": 1.78, "magnetic_order": "none"}, "measured": ["The calculation began from the structure of COD 4001808 (Morris et al., Chemistry of Materials, 2013, doi:10.1021/cm401817r)."], "notes_on_the_results": {"notes": ["Relaxed Cs₂ZnGe₃Te₈: space group P2_12_12_1, 56 atoms in the primitive cell, 45.07 Å³ per atom, 4.13 g/cm³", "Neighbours: Cs1 has 9 Te at 4.00 to 4.69 Å and 1 Zn at 4.71 Å [2 more Te at 5.60 to 5.70 Å]. Cs2 has 7 Te at 4.05 to 4.47 Å [3 more Te at 4.92 to 5.06 Å]. Zn has 4 Te (2 at 2.71 and 2 at 2.73 Å) [ZnTe₄ tetrahedron, angles 100 to 113°]. Ge1, Ge2 and Ge3 have 4 Te at 2.55 to 2.67 Å [GeTe₄ tetrahedron, angles 97 to 118°]. Te1 has 2 Ge at 2.64 and 2.66 Å (101° apart) and 2 Cs at 4.15 and 4.65 Å. Te2 and Te8 have 2 Ge at 2.62 to 2.67 Å (82 to 101° apart) and 2 Cs at 4.08 to 4.47 Å. Te3, Te4 and Te7 have 1 Ge at 2.55 to 2.59 Å, 1 Zn at 2.71 to 2.73 Å (Ge–Te–Zn 98 to 103°) and 2 Cs at 4.00 to 4.33 Å. Te5 has 2 Ge at 2.65 and 2.66 Å (82° apart) and 3 Cs (1 at 4.14, 1 at 4.24 and 1 at 4.69 Å). Te6 has 1 Ge at 2.59 Å, 1 Zn at 2.71 Å (Ge–Te–Zn 106°) and 1 Cs at 4.26 Å. The shortest Ge–Ge distance is 3.48 Å and Zn–Ge 3.99 Å.", "Formation energy: −0.529 eV per atom, from bcc Cs (space group Im-3m), hcp Zn (space group P6_3/mmc), Ge (space group Fd-3m) and trigonal Te (space group P3_121).", "Magnetism: no moments.", "r²SCAN had relaxed the crystal to 38.28 Å³ per atom.", "Band gap (B3LYP): 1.78 eV, direct, at Γ. Spin–orbit coupling, which is left out, may narrow this gap. In our tests on 257 tellurides, pooled over methods from PBE and r²SCAN to hybrids and G₀W₀, it took 0.2 eV off the gap in the median, and up to 0.6. On this structure r²SCAN's gap is 0.95 eV, and direct."]}, "run_times": {"this_calculation": ["The learned potential PET-MAD, first guess at the structure, which DFT may not use (56 atoms): 23 s on 4 vCPUs (AMD EPYC).", "r²SCAN single point, 4 runs (56 atoms): from 74 s to 3.1 min (both of those: 32 k-points) on 16 vCPUs, summing to 7.8 min.", "r²SCAN single point, 2 runs (56 atoms, 2 k-points): 34 to 39 s each on 4 vCPUs (AMD EPYC).", "r²SCAN relaxation, 4 runs (56 atoms): from 72 s (2 k-points, 12 steps) to 8.7 min (12 k-points, 10 steps) on 16 vCPUs, summing to 19 min.", "B3LYP relaxation, 2 runs (56 atoms, 2 k-points): 2.7 min (6 steps) and 4.7 min (12 steps) on 32 vCPUs (AMD EPYC).", "B3LYP single point, 2 runs (56 atoms, 2 k-points): 45 to 62 s each on 32 vCPUs (AMD EPYC).", "r²SCAN single point with band energies, 2 runs (56 atoms, 12 k-points): 2.9 min (bands at 26 k-points) and 6.0 min (bands at 48 k-points) on 16 vCPUs (Intel Xeon).", "B3LYP single point with band energies (56 atoms, 2 k-points, bands at 3 k-points): 3.4 min on 32 vCPUs (AMD EPYC).", "Together these used 16 vCPU-hours."]}}